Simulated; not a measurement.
{"formula": "Hf2ZrNiIr2Al3", "space_group": "Amm2", "property": "orbital make-up of the electronic states", "method": {"name": "r²SCAN, with Löwdin's projections of the states", "program": "our DFT code", "known_error": "In our tests on 61 crystals, our DFT code and VASP agreed within 0.05 eV on a centre and 1 point on a share nine times in ten, but another choice of orbitals often changes a share by 10 to 60% of itself, and typically moves a centre by 0.1 eV, or by 0.3 for an early metal's d and 0.7 for a metal's p."}, "notes": ["Our DFT code projects the states on free atoms' orbitals, made orthogonal by Löwdin's method, and our own script averages over energy, so counts and shares are approximate.", "A shell's centre is the mean energy of the middle 80% of its filled states, over all its element's atoms, and its marks are the means around their 10% and 90% points. Its count includes its share of the bonds, so a formally empty shell has one too.", "Energies are from the Fermi level, and states are counted down to −12 eV, or −17 for Hf 5d, Zr 4d and Al 3p. A shell may have gaps between its marks, so its centre is a mean and needn't be a level. Weight in a distant band can pull a mark far out, and the centre too.", "Densities of states are of both spins, and are converged to about 5%, except beside narrow peaks and in dips. Those at the Fermi level are averaged over about 0.1 eV, so beside a steep edge they take in its tail.", "The rest of the states lies in shells that aren't named, such as most elements' outer s, or in no orbital, as between the atoms. Most metals' empty p shells aren't projected on, so their neighbours' counts and shares take in part of that weight.", "These states are calculated without spin–orbit coupling, which would split Hf 5d and Ir 5d."], "structure": {"cell": {"a": 3.431, "b": 12.307, "c": 7.077}, "sites": [["Hf", "4d", 0, 0.2015, 0], ["Zr", "2a", 0, 0, 0.3947], ["Ni", "2a", 0, 0, 0.8001], ["Ir", "4e", 0.5, 0.1679, 0.298], ["Al", "2b", 0.5, 0, 0.0455], ["Al", "4e", 0.5, 0.1238, 0.6759]], "relaxed_in": "r²SCAN", "starting_structure": "a calculated one from the Open Quantum Materials Database"}, "values": {"filled_shells": {"Hf 5d": {"electrons_per_atom": 3.0, "centre_eV": -2.96, "lower_mark_eV": -5.7, "upper_mark_eV": -0.5}, "Zr 4d": {"electrons_per_atom": 3.0, "centre_eV": -2.78, "lower_mark_eV": -5.5, "upper_mark_eV": -0.5}, "Ni 3d": {"electrons_per_atom": 8.9, "centre_eV": -2.34, "lower_mark_eV": -3.4, "upper_mark_eV": -1.2}, "Ir 5d": {"electrons_per_atom": 8.0, "centre_eV": -3.36, "lower_mark_eV": -4.8, "upper_mark_eV": -1.7}, "Al 3p": {"electrons_per_atom": 2.4, "centre_eV": -3.29, "lower_mark_eV": -6.7, "upper_mark_eV": -0.6}}, "states_at_the_fermi_level_per_eV_per_atom": 0.42, "mean_states_per_eV_per_atom_in_ranges_from_the_fermi_level": {"−1.5 to 0 eV": 0.58, "−0.3 to 0 eV": 0.38, "0 to 0.3 eV": 0.44, "0 to 1.5 eV": 0.47}, "shares_at_the_fermi_level_percent": {"Al 3p": 24, "Hf 5d": 23, "Ir 5d": 21, "Zr 4d": 13, "Ni 3d": 8, "the rest": 11}, "states_at_the_fermi_level_per_eV_per_atom_of_its_element": {"Hf 5d": 0.43, "Zr 4d": 0.5, "Ni 3d": 0.3, "Ir 5d": 0.4, "Al 3p": 0.3}}, "ground_state": {"method": "r²SCAN", "program": "our DFT code", "energy_above_hull_meV_per_atom": 9, "magnetic_order": "none"}, "notes_on_the_results": {"notes": ["Within 1.5 eV of the Fermi level the density of states, per eV and atom and averaged over about 0.1 eV, is highest (0.83) at +1.30 eV. Within 1.5 eV of the Fermi level it is lowest (0.18) at +0.45 eV."]}, "run_times": {"this_property": ["Our DFT code, r²SCAN single point with density of states (9 atoms, 360 k-points, 2,299-point k-mesh for the density of states): 53 s on 16 vCPUs (AMD EPYC)."]}}